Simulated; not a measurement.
{"formula": "CeFe2Cl8", "space_group": "C2/m", "property": "electric field gradients and quadrupole couplings", "method": {"name": "r²SCAN+U+rVV10 (U = 2.5 eV on Fe)", "program": "dft", "known_error": "In our tests on 74 crystals, none a known magnet or with a U, 83 quadrupole couplings lay typically 10% from the measured ones, but small ones can be far off, and in four salts with nearly degenerate d orbitals Fe's Mössbauer splittings were mostly 1.6 to 3 times too large."}, "notes": ["The gradients are for atoms at rest. Vzz is the tensor's principal value of largest size. A coupling is the size of eQVzz/h, for the isotope's tabulated quadrupole moment Q (Stone, IAEA, INDC(NDS)-0833, 2021). A site's number counts its element's sites in the structure's order.", "Spin–orbit coupling is left out, which can move the gradients at and beside Ce. In our tests it moved some heavy elements' by next to nothing, and Bi's in Bi₂Se₃ by over half.", "The gradients are those of the magnetic state, whose order, uneven filling of the orbitals or slight distortion can give a site a gradient or an asymmetry that the structure's symmetry forbids. Where it makes a site's atoms differ, the largest is given. An NQR line leaves out the hyperfine field of that order, which would split it.", "The remaining notes are on the crystal's structure and ground state.", "r²SCAN leaves the 4f electron of trivalent Ce at the Fermi level, which can make an insulator a metal. A partly filled 4f shell has several states in r²SCAN, and a calculation can end in one that is up to 0.1 eV per atom above the lowest.", "Beside the open 4f shell of trivalent Ce, Eu or Yb, the gap in r²SCAN+U+rVV10 usually opens at the 4f levels, and was 4 to 8 times too narrow in our tests on five oxides.", "r²SCAN+U+rVV10 can choose the wrong magnetic order, or give one to a crystal that really has none."], "caution": "Some of these results are doubtful; see the notes after them.", "values": {"sites": {"Ce": {"Vzz_1e21_V_per_m2": null}, "Fe": {"Vzz_1e21_V_per_m2": 11.2, "asymmetry": 0.35}, "Cl1": {"Vzz_1e21_V_per_m2": 8.91, "asymmetry": 0.5, "Vzz_axis": "at 14° to its shortest bond (to Fe)", "isotope": "35Cl", "quadrupole_coupling_size_MHz": 17.6, "highest_NQR_line_MHz": 9.16}, "Cl2": {"Vzz_1e21_V_per_m2": 9.32, "asymmetry": 0.02, "Vzz_axis": "towards a neighbouring Fe", "isotope": "35Cl", "quadrupole_coupling_size_MHz": 18.4, "highest_NQR_line_MHz": 9.21}, "Cl3": {"Vzz_1e21_V_per_m2": -5.7, "asymmetry": 0.98, "isotope": "35Cl", "quadrupole_coupling_size_MHz": 11.3, "highest_NQR_line_MHz": 6.47}}}, "structure": {"cell": {"a": 12.996, "b": 7.384, "c": 6.226, "beta": 93.14}, "sites": [["Ce", "2a", 0, 0, 0], ["Fe", "4i", 0.1881, 0, 0.6298], ["Cl", "4i", 0.1747, 0, 0.2547], ["Cl", "4i", 0.3477, 0, 0.7545], ["Cl", "8j", 0.0874, 0.2398, 0.7448]], "relaxed_in": "r²SCAN+U+rVV10 (U = 2.5 eV on Fe)", "starting_structure": "a calculated one from the Alexandria database"}, "ground_state": {"method": "r²SCAN+U+rVV10", "program": "dft", "energy_above_hull_meV_per_atom": 140, "magnetic_order": "antiferromagnetic"}, "notes_on_the_results": {"notes": ["In 10²¹ V/m², Vzz comes out as +9.19 (asymmetry 0.91) at Ce. That isn't given as a value, since the f shell may be partly filled, and this calculation can't be relied on for which of its orbitals are filled.", "By Löwdin's projections, Cl1's p orbital along the axis of Vzz holds 1.74 electrons, and the two across it 1.86 each on average; Cl2's p orbital along the axis of Vzz holds 1.76 electrons, and the two across it 1.92 each on average; Cl3's p orbital along the axis of Vzz holds 1.86 electrons, and the two across it 1.77 each on average. These counts move charge from anions to cations, so they compare only between sites with like neighbours, and to about 0.03 electron. In our tests an imbalance of under 0.2 electron followed the gradient poorly.", "Where the asymmetry is near 1, Vzz's sign and axis say little.", "The remaining notes are on the crystal's structure and ground state.", "The electrons with a U may settle in several states, and this is the lowest that a search found in this cell."]}, "run_times": {"this_property": ["r²SCAN+U+rVV10 single point with electric field gradients (22 atoms, 72 k-points, spin-polarised): 42 s on 16 vCPUs (Intel Xeon).", "r²SCAN+U+rVV10 single point (22 atoms, 72 k-points, spin-polarised): 1.9 min on 16 vCPUs (Intel Xeon).", "Together these used 42 vCPU-minutes."]}}